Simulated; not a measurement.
{"formula": "C11H12O2", "space_group": "P-1", "property": "spin–orbit splittings at the band edges", "method": {"name": "r²SCAN with spin–orbit coupling", "program": "dft", "known_error": "In our tests on 11 semiconductors with no atom heavier than tellurium, r²SCAN's split-off energies were typically 5% under the measured ones (in Carrier and Wei, arXiv:cond-mat/0403409), while its gaps are usually too narrow, and its spin splittings have had only one test against measurement (Sakano et al., arXiv:1205.3005)."}, "notes": ["The bands, and so the gap, were made self-consistent with spin–orbit coupling, with no atom moved.", "The crystal has an inversion, which with time reversal keeps every level twofold, so no band's spins are split.", "Coordinates of k are in the reciprocal axes of the conventional cell.", "The remaining notes are on the crystal's structure and ground state.", "In a crystal of molecules, the gap in r²SCAN+rVV10 was typically 35 to 45% narrower than by G₀W₀ in our tests."], "values": {"r²SCAN_gap_without_the_coupling_eV": 3.36, "r²SCAN_gap_with_the_coupling_eV": 3.36, "valence_top_at": "near k = (0.08, 0.42, 0.42)", "conduction_bottom_at": "zone-boundary point k = (0, 0.5, 0)", "valence_spin_splitting_meV": 0, "valence_spin_splitting_coefficient_α_eV_Å": 0, "conduction_spin_splitting_meV": 0, "conduction_spin_splitting_coefficient_α_eV_Å": 0}, "structure": {"cell": {"a": 7.316, "b": 7.559, "c": 8.355, "alpha": 68.7, "beta": 81.99, "gamma": 76.14}, "sites": [["C", "2i", 0.0033, 0.2386, 0.2614], ["C", "2i", 0.0563, 0.9417, 0.1975], ["C", "2i", 0.0735, 0.4122, 0.2583], ["C", "2i", 0.1166, 0.108, 0.1864], ["C", "2i", 0.1136, 0.0995, 0.7183], ["C", "2i", 0.171, 0.8031, 0.6547], ["C", "2i", 0.2271, 0.9713, 0.6443], ["C", "2i", 0.2868, 0.3863, 0.2286], ["C", "2i", 0.3069, 0.1355, 0.0973], ["C", "2i", 0.3037, 0.67, 0.5792], ["C", "2i", 0.3522, 0.3313, 0.069], ["H", "2i", 0.0058, 0.542, 0.1568], ["H", "2i", 0.0282, 0.4399, 0.3787], ["H", "2i", 0.1465, 0.8431, 0.1379], ["H", "2i", 0.1576, 0.2297, 0.71], ["H", "2i", 0.282, 0.443, 0.9575], ["H", "2i", 0.3169, 0.1096, 0.9754], ["H", "2i", 0.3298, 0.5192, 0.2185], ["H", "2i", 0.3527, 0.2712, 0.3404], ["H", "2i", 0.3612, 0.9994, 0.5796], ["H", "2i", 0.4131, 0.0203, 0.1767], ["H", "2i", 0.5039, 0.3232, 0.0407], ["H", "2i", 0.4778, 0.3497, 0.5746], ["O", "2i", 0.3095, 0.4935, 0.6293], ["O", "2i", 0.4219, 0.7529, 0.4563]], "relaxed_in": "r²SCAN+rVV10", "starting_structure": "a measured one from the Crystallography Open Database"}, "ground_state": {"method": "r²SCAN+rVV10", "program": "dft", "energy_above_hull_meV_per_atom": 117, "magnetic_order": "none"}, "notes_on_the_results": {"notes": ["Without the coupling, neither edge is a threefold level that lies clear of the other bands, so no split-off energy is given.", "The remaining notes are on the crystal's structure and ground state.", "Its volume ends 5% smaller than in the measured structure from which it began. The calculation leaves out thermal and zero-point expansion."]}, "run_times": {"this_property": ["r²SCAN single point, 2 runs (50 atoms): 6 s (24 k-points) and 14 s (100 k-points) on 16 vCPUs (AMD EPYC).", "r²SCAN single point with band energies, 3 runs (50 atoms, 24 k-points): from 7 s (bands at 15 k-points) to 23 s (bands at 121 k-points) on 16 vCPUs, summing to 45 s.", "r²SCAN+SOC single point with band energies (50 atoms, 24 k-points, with a search for the band edges over many further k-points): 30 s on 16 vCPUs (Intel Xeon).", "Together these used 25 vCPU-minutes."]}}